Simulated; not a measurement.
{"formula": "Nb2Ru5GaSi2", "space_group": "P4/mbm", "property": "plasma frequency and Fermi velocity", "method": {"name": "r²SCAN", "program": "The DFT code and BoltzTraP2 26.3.1", "known_error": "In our tests on 28 metals, its plasma frequencies missed the measured ones by 13% in the median and were mostly too high, most of all in the magnets Fe and FeSn, at 1.7 and 2.6 times the measured."}, "notes": ["BoltzTraP2 interpolated the bands from 1280 irreducible k-points. The sums over the Fermi surface are at 300 K, without spin–orbit coupling. The plasma frequency is Drude's, unscreened. All electrons are taken to have one mean free path λ, which isn't calculated. Correlations that make electrons heavier are left out."], "structure": {"cell": {"a": 9.639, "c": 3.082}, "sites": [["Nb", "4g", 0.1741, 0.6741, 0], ["Ru", "2c", 0, 0.5, 0.5], ["Ru", "8j", 0.0639, 0.2053, 0.5], ["Ga", "2a", 0, 0, 0], ["Si", "4g", 0.3707, 0.8707, 0]], "relaxed_in": "r²SCAN", "starting_structure": "a calculated one from the Alexandria database"}, "values": {"plasma_frequency_eV": 2.99, "rms_fermi_velocity_1e5_m_per_s": 4.19, "resistivity_times_mean_free_path_1e-16_ohm_m2": 24.3, "lowest_plasma_frequency_eV": 1.45, "highest_plasma_frequency_eV": 4.75, "resistivity_times_mean_free_path_along_best_axis_1e-16_ohm_m2": 10.3, "resistivity_times_mean_free_path_along_worst_axis_1e-16_ohm_m2": 74.7}, "ground_state": {"method": "r²SCAN", "program": "dft", "energy_above_hull_meV_per_atom": 84, "magnetic_order": "none"}, "notes_on_the_results": {"notes": ["The plasma frequency is 1.45 eV in the ab plane and 4.75 along c, with a root mean square of 2.99. On their own k-mesh, these sums have 0.28 states per eV and atom at the Fermi level.", "The resistivity times λ is 74.7 × 10⁻¹⁶ Ω m² in the ab plane and 10.3 along c, with a harmonic mean of 24.3."]}, "run_times": {"this_property": ["r²SCAN single point with band energies, 10 runs (20 atoms, 144 k-points): from 13 s (bands at 42 k-points) to 95 s (bands at 640 k-points) on 16 vCPUs (Intel Xeon), summing to 9.0 min.", "BoltzTraP2, band interpolation and Boltzmann transport, 5 runs (20 atoms, 14 bands): from 4 s (210 irreducible k-points) to 22 s (1,280 irreducible k-points) on 4 vCPUs (AMD EPYC), summing to 46 s.", "Together these used 2.4 vCPU-hours."]}}